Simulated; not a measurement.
{"series": "N, at the vacancy that O75 leaves in a stack of amorphous Al₂O₃ on amorphous InGa₃Zn₂O₈, and in stacks made from the same glass, by the channel's share of In among In and Ga", "what_changes": "the channel's share of In among In and Ga, and with it the glass's own bonds and built-in field, as it rearranged when its cations were replaced. So a change between members is partly an accident of this small cell, and needn't have the sign of the mean over a film", "about": "These values are gathered from the members' own records, and the series may have further members that aren't given here. A pair of members is compared in the methods that have both. The methods disagree on it if two put it in opposite orders, each by more than any stated margin, and it's otherwise too close to tell if one is within that margin. Signs are counted likewise. A percentage is null where the mean size is within the margin. Agreement between methods doesn't show that they're right.", "quantities": [{"quantity": "the binding energy against the free atoms or radicals, in eV, with the Fermi level at mid-gap in the material that each member names", "methods_and_checks": [{"for": ["25%: a vacancy of O, with amorphous InGa₃Zn₂O₈", "75%: a vacancy of O, with amorphous In₃GaZn₂O₈"], "about": "Plane-wave PAW DFT, with waves that fade out about a cutoff of 510 eV and end at 561, the one k-point (¼, ¼, ¼) and 0.01 eV of Gaussian smearing. The meta-GGA r²SCAN and the screened hybrid HSE06 each relaxed all the atoms, at a fixed lattice. The learned potential PET-MAD proposed the forms. Each defect is in its lowest held charge, and a group such as OH is whole unless a note says otherwise. A layer's band edges are calculated apart, in the same functional on a k-mesh, and lined up by the potential at its inner atoms. They are the bulk material's, and lack a thin layer's confinement, though a monolayer's are those of the lone sheet. A crystal's have r²SCAN's shift from spin–orbit coupling, which nothing else has, and a glass's lie in the tails of its bands. Against 10 measured activation energies of H₂'s reaction with dangling bonds and of the H's loss, with zero-point terms, HSE06 was 0.35 eV off on average (16% of their size). That missed our marks, but beat predicting no change between like cases. The others' mean misses were: HISS 0.36 eV (17%), r²SCAN 0.39 eV (18%). At the Si and Ge of a channel, its barriers counted from H₂ in the gas were on average 0.33 eV too low (21%), and its energies to free an H atom 0.48 eV too high (18%). Some of the measured barriers count from H₂ dissolved in the oxide, which could move that first error by 0.1 eV (6%) either way. Those are all in Si, SiGe, SiC or SiO₂, and no other material's, passivant's or step's energy was checked. r²SCAN's anharmonic X–H stretches were on average 2.6% from 12 measured ones, some of them on free surfaces. That failed our check, as it did no better between like cases than predicting no change. Against 10 measured levels of dangling bonds at Si and SiC under SiO₂, HSE06 was 0.58 eV off on average (28% of the gap). That failed our check, as it did no better between like cases than predicting no change. On Si its +1/0 levels were on average 0.31 eV too low (28%), and its 0/−1 levels 0.13 eV too high (12%). On SiC those of a C adatom over a second-layer C, which may not be the measured centre, were 2.01 eV too high (62%). Against 46 measured levels of main-group defects in bulk crystals, placed in the middle of such stacks' channels, HSE06 gave a value for 43, and was 0.13 eV off on average (7% of the gap). That missed our marks, but beat predicting no change between like cases. Against 24 measured levels of transition metals placed likewise, HSE06 was 0.18 eV off on average (13% of the gap). That passed our check. Against 9 measured levels in insulators, which are less surely assigned, HSE06 gave a value for 7, and was 0.54 eV off on average (8% of the insulator's calculated gap), mostly too low. That missed our marks, but beat predicting no change between like cases. Against 36 measured valence offsets at insulators, HSE06 was 0.73 eV off on average (36% of their size), mostly too low. That missed our marks, but beat predicting no change between like cases. HSE06's isotropic hyperfine couplings were a median of 22% from 9 measured ones. That missed our marks, but beat predicting no change between like cases."}, {"for": ["50%: a vacancy of O, with amorphous InGaZnO₄"], "about": "Plane-wave PAW DFT, with waves that fade out about a cutoff of 510 eV and end at 561, the one k-point (¼, ¼, ¼) and 0.01 eV of Gaussian smearing. The meta-GGA r²SCAN and the screened hybrid HSE06 each relaxed all the atoms, at a fixed lattice. The learned potential PET-MAD proposed the forms. Each defect is in its lowest held charge, and a group such as OH is whole unless a note says otherwise. A layer's band edges are calculated apart, in the same functional on a k-mesh, and lined up by the potential at its inner atoms. They are the bulk material's, and lack a thin layer's confinement, though a monolayer's are those of the lone sheet. A crystal's have r²SCAN's shift from spin–orbit coupling, which nothing else has, and a glass's lie in the tails of its bands. Against 10 measured activation energies of H₂'s reaction with dangling bonds and of the H's loss, with zero-point terms, HSE06 was 0.35 eV off on average (16% of their size). That missed our marks, but beat predicting no change between like cases. The others' mean misses were: HISS 0.36 eV (17%), r²SCAN 0.39 eV (18%). At the Si and Ge of a channel, its barriers counted from H₂ in the gas were on average 0.33 eV too low (21%), and its energies to free an H atom 0.48 eV too high (18%). Some of the measured barriers count from H₂ dissolved in the oxide, which could move that first error by 0.1 eV (6%) either way. Those are all in Si, SiGe, SiC or SiO₂, and no other material's, passivant's or step's energy was checked. r²SCAN's anharmonic X–H stretches were on average 2.6% from 12 measured ones, some of them on free surfaces. That failed our check, as it did no better between like cases than predicting no change. Against 10 measured levels of dangling bonds at Si and SiC under SiO₂, HSE06 was 0.58 eV off on average (28% of the gap). That failed our check, as it did no better between like cases than predicting no change. On Si its +1/0 levels were on average 0.31 eV too low (28%), and its 0/−1 levels 0.13 eV too high (12%). On SiC those of a C adatom over a second-layer C, which may not be the measured centre, were 2.01 eV too high (62%). Against 46 measured levels of main-group defects in bulk crystals, placed in the middle of such stacks' channels, HSE06 gave a value for 43, and was 0.13 eV off on average (7% of the gap). That missed our marks, but beat predicting no change between like cases. Against 24 measured levels of transition metals placed likewise, HSE06 was 0.18 eV off on average (13% of the gap). That passed our check. Against 9 measured levels in insulators, which are less surely assigned, HSE06 gave a value for 7, and was 0.54 eV off on average (8% of the insulator's calculated gap), mostly too low. That missed our marks, but beat predicting no change between like cases. Against 36 measured valence offsets at insulators, HSE06 was 0.73 eV off on average (36% of their size), mostly too low. That missed our marks, but beat predicting no change between like cases. HSE06's isotropic hyperfine couplings were a median of 22% from 9 measured ones. That missed our marks, but beat predicting no change between like cases. For amorphous Al₂O₃ on amorphous InGaZnO₄, the HSE06 barrier for holes from amorphous InGaZnO₄ into amorphous Al₂O₃, as a mean over its interfaces, is 1.21 eV (127%) under one laboratory's measurement, and has the opposite sign, so which side's band edge is the higher is probably wrong here."}], "members": [{"member": "25%: a vacancy of O, with amorphous InGa₃Zn₂O₈", "note": "At mid-gap HSE06 has the charge +2 when bare, and +4 with the passivant. In HSE06's charge +5 and +4 the passivated vacancy has moved or spread, by the test that the bare one has. Such a charge's energies and levels include that rearrangement. With the passivant: In HSE06 these atoms have left their sites in the clean stack, by up to 2.4 Å: in charge +5 and +4, N271, Zn50 and O224; in charge +3, N271 and O224; in charge +2, O224. The energies and levels of such a charge include that rearrangement. ", "HSE06": 2.65, "HISS": 2.46, "r²SCAN": 2.55}, {"member": "50%: a vacancy of O, with amorphous InGaZnO₄", "note": "At mid-gap HSE06 has the charge +2 when bare, and +5 with the passivant. In HSE06's charge +5 the passivant has left the vacancy's neighbours, and bonds only to O224 and O258. That charge's energies and levels are those of the open vacancy with the passivant beside it. In HSE06's charge +4, +2 and +1 the passivated vacancy has moved or spread, by the test that the bare one has. Such a charge's energies and levels include that rearrangement. Bare: In HSE06's charge +2 every held start rebonded, so that the defect left the site at which it was made, or spread into the glass. A level to a charge that stayed includes that rearrangement, which needn't be undone when the carrier returns. With the passivant: In HSE06 these atoms have left their sites in the clean stack, by up to 2.1 Å: in charge +5, O224 and O258; in charge +4, N271, O224 and O258; in charge +3, +2 and +1, N271, Zn41 and O224. The energies and levels of such a charge include that rearrangement. With the passivant: In HSE06's charge +5 the stack has rebonded well beyond the defect, and an atom over 5 Å away has moved by over 1 Å. Its energy and levels include that rearrangement. With the passivant: In HSE06 the far atoms' potential fits the model of charge +5 poorly, so its correction is less sure. "}, {"member": "75%: a vacancy of O, with amorphous In₃GaZn₂O₈", "note": "At mid-gap HSE06 has the charge +2 when bare, and +4 with the passivant. Bare: In HSE06's charge +2 the atoms that have moved or rebonded reach nearly or right across the cell, so that form may need its own periodic images. In HSE06's charge +3 the passivated vacancy has moved or spread, by the test that the bare one has. Such a charge's energies and levels include that rearrangement. Bare: In HSE06's charge +2 every held start rebonded, so that the defect left the site at which it was made, or spread into the glass. A level to a charge that stayed includes that rearrangement, which needn't be undone when the carrier returns. Bare: In charge +2 the atoms ended in different forms in HSE06 and r²SCAN, so part of their difference is one of structure. With the passivant: In HSE06 these atoms have left their sites in the clean stack, by up to 2.5 Å: in charge +5 and +4, N271 and O243; in charge +3, N271, O242 and O243. The energies and levels of such a charge include that rearrangement. With the passivant: In HSE06's charge +5, +4 and +1 the stack has rebonded well beyond the defect, and an atom over 5 Å away has moved by over 1 Å. Its energy and levels include that rearrangement. With the passivant: In HSE06 the far atoms' potential fits the model of charge +5 and +4 poorly, so its correction is less sure.", "HSE06": 2.31, "HISS": 1.97, "r²SCAN": 1.6}]}, {"quantity": "the energy that passivation takes up, in eV, with atoms exchanged with their elements and the Fermi level at mid-gap in the material that each member names", "methods_and_checks": [{"for": ["25%: a vacancy of O, with amorphous InGa₃Zn₂O₈", "75%: a vacancy of O, with amorphous In₃GaZn₂O₈"], "about": "Plane-wave PAW DFT, with waves that fade out about a cutoff of 510 eV and end at 561, the one k-point (¼, ¼, ¼) and 0.01 eV of Gaussian smearing. The meta-GGA r²SCAN and the screened hybrid HSE06 each relaxed all the atoms, at a fixed lattice. The learned potential PET-MAD proposed the forms. Each defect is in its lowest held charge, and a group such as OH is whole unless a note says otherwise. A layer's band edges are calculated apart, in the same functional on a k-mesh, and lined up by the potential at its inner atoms. They are the bulk material's, and lack a thin layer's confinement, though a monolayer's are those of the lone sheet. A crystal's have r²SCAN's shift from spin–orbit coupling, which nothing else has, and a glass's lie in the tails of its bands. Against 10 measured activation energies of H₂'s reaction with dangling bonds and of the H's loss, with zero-point terms, HSE06 was 0.35 eV off on average (16% of their size). That missed our marks, but beat predicting no change between like cases. The others' mean misses were: HISS 0.36 eV (17%), r²SCAN 0.39 eV (18%). At the Si and Ge of a channel, its barriers counted from H₂ in the gas were on average 0.33 eV too low (21%), and its energies to free an H atom 0.48 eV too high (18%). Some of the measured barriers count from H₂ dissolved in the oxide, which could move that first error by 0.1 eV (6%) either way. Those are all in Si, SiGe, SiC or SiO₂, and no other material's, passivant's or step's energy was checked. r²SCAN's anharmonic X–H stretches were on average 2.6% from 12 measured ones, some of them on free surfaces. That failed our check, as it did no better between like cases than predicting no change. Against 10 measured levels of dangling bonds at Si and SiC under SiO₂, HSE06 was 0.58 eV off on average (28% of the gap). That failed our check, as it did no better between like cases than predicting no change. On Si its +1/0 levels were on average 0.31 eV too low (28%), and its 0/−1 levels 0.13 eV too high (12%). On SiC those of a C adatom over a second-layer C, which may not be the measured centre, were 2.01 eV too high (62%). Against 46 measured levels of main-group defects in bulk crystals, placed in the middle of such stacks' channels, HSE06 gave a value for 43, and was 0.13 eV off on average (7% of the gap). That missed our marks, but beat predicting no change between like cases. Against 24 measured levels of transition metals placed likewise, HSE06 was 0.18 eV off on average (13% of the gap). That passed our check. Against 9 measured levels in insulators, which are less surely assigned, HSE06 gave a value for 7, and was 0.54 eV off on average (8% of the insulator's calculated gap), mostly too low. That missed our marks, but beat predicting no change between like cases. Against 36 measured valence offsets at insulators, HSE06 was 0.73 eV off on average (36% of their size), mostly too low. That missed our marks, but beat predicting no change between like cases. HSE06's isotropic hyperfine couplings were a median of 22% from 9 measured ones. That missed our marks, but beat predicting no change between like cases."}, {"for": ["50%: a vacancy of O, with amorphous InGaZnO₄"], "about": "Plane-wave PAW DFT, with waves that fade out about a cutoff of 510 eV and end at 561, the one k-point (¼, ¼, ¼) and 0.01 eV of Gaussian smearing. The meta-GGA r²SCAN and the screened hybrid HSE06 each relaxed all the atoms, at a fixed lattice. The learned potential PET-MAD proposed the forms. Each defect is in its lowest held charge, and a group such as OH is whole unless a note says otherwise. A layer's band edges are calculated apart, in the same functional on a k-mesh, and lined up by the potential at its inner atoms. They are the bulk material's, and lack a thin layer's confinement, though a monolayer's are those of the lone sheet. A crystal's have r²SCAN's shift from spin–orbit coupling, which nothing else has, and a glass's lie in the tails of its bands. Against 10 measured activation energies of H₂'s reaction with dangling bonds and of the H's loss, with zero-point terms, HSE06 was 0.35 eV off on average (16% of their size). That missed our marks, but beat predicting no change between like cases. The others' mean misses were: HISS 0.36 eV (17%), r²SCAN 0.39 eV (18%). At the Si and Ge of a channel, its barriers counted from H₂ in the gas were on average 0.33 eV too low (21%), and its energies to free an H atom 0.48 eV too high (18%). Some of the measured barriers count from H₂ dissolved in the oxide, which could move that first error by 0.1 eV (6%) either way. Those are all in Si, SiGe, SiC or SiO₂, and no other material's, passivant's or step's energy was checked. r²SCAN's anharmonic X–H stretches were on average 2.6% from 12 measured ones, some of them on free surfaces. That failed our check, as it did no better between like cases than predicting no change. Against 10 measured levels of dangling bonds at Si and SiC under SiO₂, HSE06 was 0.58 eV off on average (28% of the gap). That failed our check, as it did no better between like cases than predicting no change. On Si its +1/0 levels were on average 0.31 eV too low (28%), and its 0/−1 levels 0.13 eV too high (12%). On SiC those of a C adatom over a second-layer C, which may not be the measured centre, were 2.01 eV too high (62%). Against 46 measured levels of main-group defects in bulk crystals, placed in the middle of such stacks' channels, HSE06 gave a value for 43, and was 0.13 eV off on average (7% of the gap). That missed our marks, but beat predicting no change between like cases. Against 24 measured levels of transition metals placed likewise, HSE06 was 0.18 eV off on average (13% of the gap). That passed our check. Against 9 measured levels in insulators, which are less surely assigned, HSE06 gave a value for 7, and was 0.54 eV off on average (8% of the insulator's calculated gap), mostly too low. That missed our marks, but beat predicting no change between like cases. Against 36 measured valence offsets at insulators, HSE06 was 0.73 eV off on average (36% of their size), mostly too low. That missed our marks, but beat predicting no change between like cases. HSE06's isotropic hyperfine couplings were a median of 22% from 9 measured ones. That missed our marks, but beat predicting no change between like cases. For amorphous Al₂O₃ on amorphous InGaZnO₄, the HSE06 barrier for holes from amorphous InGaZnO₄ into amorphous Al₂O₃, as a mean over its interfaces, is 1.21 eV (127%) under one laboratory's measurement, and has the opposite sign, so which side's band edge is the higher is probably wrong here."}], "members": [{"member": "25%: a vacancy of O, with amorphous InGa₃Zn₂O₈", "note": "At mid-gap HSE06 has the charge +2 when bare, and +4 with the passivant. In HSE06's charge +5 and +4 the passivated vacancy has moved or spread, by the test that the bare one has. Such a charge's energies and levels include that rearrangement. With the passivant: In HSE06 these atoms have left their sites in the clean stack, by up to 2.4 Å: in charge +5 and +4, N271, Zn50 and O224; in charge +3, N271 and O224; in charge +2, O224. The energies and levels of such a charge include that rearrangement. ", "HSE06": 2.25}, {"member": "50%: a vacancy of O, with amorphous InGaZnO₄", "note": "At mid-gap HSE06 has the charge +2 when bare, and +5 with the passivant. In HSE06's charge +5 the passivant has left the vacancy's neighbours, and bonds only to O224 and O258. That charge's energies and levels are those of the open vacancy with the passivant beside it. In HSE06's charge +4, +2 and +1 the passivated vacancy has moved or spread, by the test that the bare one has. Such a charge's energies and levels include that rearrangement. Bare: In HSE06's charge +2 every held start rebonded, so that the defect left the site at which it was made, or spread into the glass. A level to a charge that stayed includes that rearrangement, which needn't be undone when the carrier returns. With the passivant: In HSE06 these atoms have left their sites in the clean stack, by up to 2.1 Å: in charge +5, O224 and O258; in charge +4, N271, O224 and O258; in charge +3, +2 and +1, N271, Zn41 and O224. The energies and levels of such a charge include that rearrangement. With the passivant: In HSE06's charge +5 the stack has rebonded well beyond the defect, and an atom over 5 Å away has moved by over 1 Å. Its energy and levels include that rearrangement. With the passivant: In HSE06 the far atoms' potential fits the model of charge +5 poorly, so its correction is less sure. "}, {"member": "75%: a vacancy of O, with amorphous In₃GaZn₂O₈", "note": "At mid-gap HSE06 has the charge +2 when bare, and +4 with the passivant. Bare: In HSE06's charge +2 the atoms that have moved or rebonded reach nearly or right across the cell, so that form may need its own periodic images. In HSE06's charge +3 the passivated vacancy has moved or spread, by the test that the bare one has. Such a charge's energies and levels include that rearrangement. Bare: In HSE06's charge +2 every held start rebonded, so that the defect left the site at which it was made, or spread into the glass. A level to a charge that stayed includes that rearrangement, which needn't be undone when the carrier returns. Bare: In charge +2 the atoms ended in different forms in HSE06 and r²SCAN, so part of their difference is one of structure. With the passivant: In HSE06 these atoms have left their sites in the clean stack, by up to 2.5 Å: in charge +5 and +4, N271 and O243; in charge +3, N271, O242 and O243. The energies and levels of such a charge include that rearrangement. With the passivant: In HSE06's charge +5, +4 and +1 the stack has rebonded well beyond the defect, and an atom over 5 Å away has moved by over 1 Å. Its energy and levels include that rearrangement. With the passivant: In HSE06 the far atoms' potential fits the model of charge +5 and +4 poorly, so its correction is less sure.", "HSE06": 2.59, "HISS": 2.72, "r²SCAN": 3.19}]}, {"quantity": "the level +5/+4 with the passivant, in eV over the valence edge of the material that each member names", "methods_and_checks": [{"for": ["25%: a vacancy of O, with amorphous InGa₃Zn₂O₈", "75%: a vacancy of O, with amorphous In₃GaZn₂O₈"], "about": "Plane-wave PAW DFT, with waves that fade out about a cutoff of 510 eV and end at 561, the one k-point (¼, ¼, ¼) and 0.01 eV of Gaussian smearing. The meta-GGA r²SCAN and the screened hybrid HSE06 each relaxed all the atoms, at a fixed lattice. The learned potential PET-MAD proposed the forms. Each defect is in its lowest held charge, and a group such as OH is whole unless a note says otherwise. A layer's band edges are calculated apart, in the same functional on a k-mesh, and lined up by the potential at its inner atoms. They are the bulk material's, and lack a thin layer's confinement, though a monolayer's are those of the lone sheet. A crystal's have r²SCAN's shift from spin–orbit coupling, which nothing else has, and a glass's lie in the tails of its bands. Against 10 measured activation energies of H₂'s reaction with dangling bonds and of the H's loss, with zero-point terms, HSE06 was 0.35 eV off on average (16% of their size). That missed our marks, but beat predicting no change between like cases. The others' mean misses were: HISS 0.36 eV (17%), r²SCAN 0.39 eV (18%). At the Si and Ge of a channel, its barriers counted from H₂ in the gas were on average 0.33 eV too low (21%), and its energies to free an H atom 0.48 eV too high (18%). Some of the measured barriers count from H₂ dissolved in the oxide, which could move that first error by 0.1 eV (6%) either way. Those are all in Si, SiGe, SiC or SiO₂, and no other material's, passivant's or step's energy was checked. r²SCAN's anharmonic X–H stretches were on average 2.6% from 12 measured ones, some of them on free surfaces. That failed our check, as it did no better between like cases than predicting no change. Against 10 measured levels of dangling bonds at Si and SiC under SiO₂, HSE06 was 0.58 eV off on average (28% of the gap). That failed our check, as it did no better between like cases than predicting no change. On Si its +1/0 levels were on average 0.31 eV too low (28%), and its 0/−1 levels 0.13 eV too high (12%). On SiC those of a C adatom over a second-layer C, which may not be the measured centre, were 2.01 eV too high (62%). Against 46 measured levels of main-group defects in bulk crystals, placed in the middle of such stacks' channels, HSE06 gave a value for 43, and was 0.13 eV off on average (7% of the gap). That missed our marks, but beat predicting no change between like cases. Against 24 measured levels of transition metals placed likewise, HSE06 was 0.18 eV off on average (13% of the gap). That passed our check. Against 9 measured levels in insulators, which are less surely assigned, HSE06 gave a value for 7, and was 0.54 eV off on average (8% of the insulator's calculated gap), mostly too low. That missed our marks, but beat predicting no change between like cases. Against 36 measured valence offsets at insulators, HSE06 was 0.73 eV off on average (36% of their size), mostly too low. That missed our marks, but beat predicting no change between like cases. HSE06's isotropic hyperfine couplings were a median of 22% from 9 measured ones. That missed our marks, but beat predicting no change between like cases."}, {"for": ["50%: a vacancy of O, with amorphous InGaZnO₄"], "about": "Plane-wave PAW DFT, with waves that fade out about a cutoff of 510 eV and end at 561, the one k-point (¼, ¼, ¼) and 0.01 eV of Gaussian smearing. The meta-GGA r²SCAN and the screened hybrid HSE06 each relaxed all the atoms, at a fixed lattice. The learned potential PET-MAD proposed the forms. Each defect is in its lowest held charge, and a group such as OH is whole unless a note says otherwise. A layer's band edges are calculated apart, in the same functional on a k-mesh, and lined up by the potential at its inner atoms. They are the bulk material's, and lack a thin layer's confinement, though a monolayer's are those of the lone sheet. A crystal's have r²SCAN's shift from spin–orbit coupling, which nothing else has, and a glass's lie in the tails of its bands. Against 10 measured activation energies of H₂'s reaction with dangling bonds and of the H's loss, with zero-point terms, HSE06 was 0.35 eV off on average (16% of their size). That missed our marks, but beat predicting no change between like cases. The others' mean misses were: HISS 0.36 eV (17%), r²SCAN 0.39 eV (18%). At the Si and Ge of a channel, its barriers counted from H₂ in the gas were on average 0.33 eV too low (21%), and its energies to free an H atom 0.48 eV too high (18%). Some of the measured barriers count from H₂ dissolved in the oxide, which could move that first error by 0.1 eV (6%) either way. Those are all in Si, SiGe, SiC or SiO₂, and no other material's, passivant's or step's energy was checked. r²SCAN's anharmonic X–H stretches were on average 2.6% from 12 measured ones, some of them on free surfaces. That failed our check, as it did no better between like cases than predicting no change. Against 10 measured levels of dangling bonds at Si and SiC under SiO₂, HSE06 was 0.58 eV off on average (28% of the gap). That failed our check, as it did no better between like cases than predicting no change. On Si its +1/0 levels were on average 0.31 eV too low (28%), and its 0/−1 levels 0.13 eV too high (12%). On SiC those of a C adatom over a second-layer C, which may not be the measured centre, were 2.01 eV too high (62%). Against 46 measured levels of main-group defects in bulk crystals, placed in the middle of such stacks' channels, HSE06 gave a value for 43, and was 0.13 eV off on average (7% of the gap). That missed our marks, but beat predicting no change between like cases. Against 24 measured levels of transition metals placed likewise, HSE06 was 0.18 eV off on average (13% of the gap). That passed our check. Against 9 measured levels in insulators, which are less surely assigned, HSE06 gave a value for 7, and was 0.54 eV off on average (8% of the insulator's calculated gap), mostly too low. That missed our marks, but beat predicting no change between like cases. Against 36 measured valence offsets at insulators, HSE06 was 0.73 eV off on average (36% of their size), mostly too low. That missed our marks, but beat predicting no change between like cases. HSE06's isotropic hyperfine couplings were a median of 22% from 9 measured ones. That missed our marks, but beat predicting no change between like cases. For amorphous Al₂O₃ on amorphous InGaZnO₄, the HSE06 barrier for holes from amorphous InGaZnO₄ into amorphous Al₂O₃, as a mean over its interfaces, is 1.21 eV (127%) under one laboratory's measurement, and has the opposite sign, so which side's band edge is the higher is probably wrong here."}], "members": [{"member": "25%: a vacancy of O, with amorphous InGa₃Zn₂O₈", "note": "In HSE06's charge +5 and +4 the passivated vacancy has moved or spread, by the test that the bare one has. Such a charge's energies and levels include that rearrangement. With the passivant: In HSE06 these atoms have left their sites in the clean stack, by up to 2.4 Å: in charge +5 and +4, N271, Zn50 and O224; in charge +3, N271 and O224; in charge +2, O224. The energies and levels of such a charge include that rearrangement. "}, {"member": "50%: a vacancy of O, with amorphous InGaZnO₄", "note": "In HSE06 these two charges are never the lowest together. In HSE06's charge +5 the passivant has left the vacancy's neighbours, and bonds only to O224 and O258. That charge's energies and levels are those of the open vacancy with the passivant beside it. In HSE06's charge +4, +2 and +1 the passivated vacancy has moved or spread, by the test that the bare one has. Such a charge's energies and levels include that rearrangement. Bare: In HSE06's charge +2 every held start rebonded, so that the defect left the site at which it was made, or spread into the glass. A level to a charge that stayed includes that rearrangement, which needn't be undone when the carrier returns. With the passivant: In HSE06 these atoms have left their sites in the clean stack, by up to 2.1 Å: in charge +5, O224 and O258; in charge +4, N271, O224 and O258; in charge +3, +2 and +1, N271, Zn41 and O224. The energies and levels of such a charge include that rearrangement. With the passivant: In HSE06's charge +5 the stack has rebonded well beyond the defect, and an atom over 5 Å away has moved by over 1 Å. Its energy and levels include that rearrangement. With the passivant: In HSE06 the far atoms' potential fits the model of charge +5 poorly, so its correction is less sure. "}, {"member": "75%: a vacancy of O, with amorphous In₃GaZn₂O₈", "note": "In HSE06's charge +3 the passivated vacancy has moved or spread, by the test that the bare one has. Such a charge's energies and levels include that rearrangement. Bare: In HSE06's charge +2 every held start rebonded, so that the defect left the site at which it was made, or spread into the glass. A level to a charge that stayed includes that rearrangement, which needn't be undone when the carrier returns. Bare: In charge +2 the atoms ended in different forms in HSE06 and r²SCAN, so part of their difference is one of structure. With the passivant: In HSE06 these atoms have left their sites in the clean stack, by up to 2.5 Å: in charge +5 and +4, N271 and O243; in charge +3, N271, O242 and O243. The energies and levels of such a charge include that rearrangement. With the passivant: In HSE06's charge +5, +4 and +1 the stack has rebonded well beyond the defect, and an atom over 5 Å away has moved by over 1 Å. Its energy and levels include that rearrangement. With the passivant: In HSE06 the far atoms' potential fits the model of charge +5 and +4 poorly, so its correction is less sure.", "HSE06": 0.77, "HISS": 1.06, "TASK": -0.06, "r²SCAN": -0.03}]}, {"quantity": "the level +4/+3 with the passivant, in eV over the valence edge of the material that each member names", "methods_and_checks": [{"for": ["25%: a vacancy of O, with amorphous InGa₃Zn₂O₈", "75%: a vacancy of O, with amorphous In₃GaZn₂O₈"], "about": "Plane-wave PAW DFT, with waves that fade out about a cutoff of 510 eV and end at 561, the one k-point (¼, ¼, ¼) and 0.01 eV of Gaussian smearing. The meta-GGA r²SCAN and the screened hybrid HSE06 each relaxed all the atoms, at a fixed lattice. The learned potential PET-MAD proposed the forms. Each defect is in its lowest held charge, and a group such as OH is whole unless a note says otherwise. A layer's band edges are calculated apart, in the same functional on a k-mesh, and lined up by the potential at its inner atoms. They are the bulk material's, and lack a thin layer's confinement, though a monolayer's are those of the lone sheet. A crystal's have r²SCAN's shift from spin–orbit coupling, which nothing else has, and a glass's lie in the tails of its bands. Against 10 measured activation energies of H₂'s reaction with dangling bonds and of the H's loss, with zero-point terms, HSE06 was 0.35 eV off on average (16% of their size). That missed our marks, but beat predicting no change between like cases. The others' mean misses were: HISS 0.36 eV (17%), r²SCAN 0.39 eV (18%). At the Si and Ge of a channel, its barriers counted from H₂ in the gas were on average 0.33 eV too low (21%), and its energies to free an H atom 0.48 eV too high (18%). Some of the measured barriers count from H₂ dissolved in the oxide, which could move that first error by 0.1 eV (6%) either way. Those are all in Si, SiGe, SiC or SiO₂, and no other material's, passivant's or step's energy was checked. r²SCAN's anharmonic X–H stretches were on average 2.6% from 12 measured ones, some of them on free surfaces. That failed our check, as it did no better between like cases than predicting no change. Against 10 measured levels of dangling bonds at Si and SiC under SiO₂, HSE06 was 0.58 eV off on average (28% of the gap). That failed our check, as it did no better between like cases than predicting no change. On Si its +1/0 levels were on average 0.31 eV too low (28%), and its 0/−1 levels 0.13 eV too high (12%). On SiC those of a C adatom over a second-layer C, which may not be the measured centre, were 2.01 eV too high (62%). Against 46 measured levels of main-group defects in bulk crystals, placed in the middle of such stacks' channels, HSE06 gave a value for 43, and was 0.13 eV off on average (7% of the gap). That missed our marks, but beat predicting no change between like cases. Against 24 measured levels of transition metals placed likewise, HSE06 was 0.18 eV off on average (13% of the gap). That passed our check. Against 9 measured levels in insulators, which are less surely assigned, HSE06 gave a value for 7, and was 0.54 eV off on average (8% of the insulator's calculated gap), mostly too low. That missed our marks, but beat predicting no change between like cases. Against 36 measured valence offsets at insulators, HSE06 was 0.73 eV off on average (36% of their size), mostly too low. That missed our marks, but beat predicting no change between like cases. HSE06's isotropic hyperfine couplings were a median of 22% from 9 measured ones. That missed our marks, but beat predicting no change between like cases."}, {"for": ["50%: a vacancy of O, with amorphous InGaZnO₄"], "about": "Plane-wave PAW DFT, with waves that fade out about a cutoff of 510 eV and end at 561, the one k-point (¼, ¼, ¼) and 0.01 eV of Gaussian smearing. The meta-GGA r²SCAN and the screened hybrid HSE06 each relaxed all the atoms, at a fixed lattice. The learned potential PET-MAD proposed the forms. Each defect is in its lowest held charge, and a group such as OH is whole unless a note says otherwise. A layer's band edges are calculated apart, in the same functional on a k-mesh, and lined up by the potential at its inner atoms. They are the bulk material's, and lack a thin layer's confinement, though a monolayer's are those of the lone sheet. A crystal's have r²SCAN's shift from spin–orbit coupling, which nothing else has, and a glass's lie in the tails of its bands. Against 10 measured activation energies of H₂'s reaction with dangling bonds and of the H's loss, with zero-point terms, HSE06 was 0.35 eV off on average (16% of their size). That missed our marks, but beat predicting no change between like cases. The others' mean misses were: HISS 0.36 eV (17%), r²SCAN 0.39 eV (18%). At the Si and Ge of a channel, its barriers counted from H₂ in the gas were on average 0.33 eV too low (21%), and its energies to free an H atom 0.48 eV too high (18%). Some of the measured barriers count from H₂ dissolved in the oxide, which could move that first error by 0.1 eV (6%) either way. Those are all in Si, SiGe, SiC or SiO₂, and no other material's, passivant's or step's energy was checked. r²SCAN's anharmonic X–H stretches were on average 2.6% from 12 measured ones, some of them on free surfaces. That failed our check, as it did no better between like cases than predicting no change. Against 10 measured levels of dangling bonds at Si and SiC under SiO₂, HSE06 was 0.58 eV off on average (28% of the gap). That failed our check, as it did no better between like cases than predicting no change. On Si its +1/0 levels were on average 0.31 eV too low (28%), and its 0/−1 levels 0.13 eV too high (12%). On SiC those of a C adatom over a second-layer C, which may not be the measured centre, were 2.01 eV too high (62%). Against 46 measured levels of main-group defects in bulk crystals, placed in the middle of such stacks' channels, HSE06 gave a value for 43, and was 0.13 eV off on average (7% of the gap). That missed our marks, but beat predicting no change between like cases. Against 24 measured levels of transition metals placed likewise, HSE06 was 0.18 eV off on average (13% of the gap). That passed our check. Against 9 measured levels in insulators, which are less surely assigned, HSE06 gave a value for 7, and was 0.54 eV off on average (8% of the insulator's calculated gap), mostly too low. That missed our marks, but beat predicting no change between like cases. Against 36 measured valence offsets at insulators, HSE06 was 0.73 eV off on average (36% of their size), mostly too low. That missed our marks, but beat predicting no change between like cases. HSE06's isotropic hyperfine couplings were a median of 22% from 9 measured ones. That missed our marks, but beat predicting no change between like cases. For amorphous Al₂O₃ on amorphous InGaZnO₄, the HSE06 barrier for holes from amorphous InGaZnO₄ into amorphous Al₂O₃, as a mean over its interfaces, is 1.21 eV (127%) under one laboratory's measurement, and has the opposite sign, so which side's band edge is the higher is probably wrong here."}], "members": [{"member": "25%: a vacancy of O, with amorphous InGa₃Zn₂O₈", "note": "In HSE06 these two charges are never the lowest together. In HSE06's charge +5 and +4 the passivated vacancy has moved or spread, by the test that the bare one has. Such a charge's energies and levels include that rearrangement. With the passivant: In HSE06 these atoms have left their sites in the clean stack, by up to 2.4 Å: in charge +5 and +4, N271, Zn50 and O224; in charge +3, N271 and O224; in charge +2, O224. The energies and levels of such a charge include that rearrangement. ", "HSE06": 1.6, "HISS": 1.89, "TASK": 0.14, "r²SCAN": 0.61}, {"member": "50%: a vacancy of O, with amorphous InGaZnO₄", "note": "In HSE06 these two charges are never the lowest together. In HSE06's charge +5 the passivant has left the vacancy's neighbours, and bonds only to O224 and O258. That charge's energies and levels are those of the open vacancy with the passivant beside it. In HSE06's charge +4, +2 and +1 the passivated vacancy has moved or spread, by the test that the bare one has. Such a charge's energies and levels include that rearrangement. Bare: In HSE06's charge +2 every held start rebonded, so that the defect left the site at which it was made, or spread into the glass. A level to a charge that stayed includes that rearrangement, which needn't be undone when the carrier returns. With the passivant: In HSE06 these atoms have left their sites in the clean stack, by up to 2.1 Å: in charge +5, O224 and O258; in charge +4, N271, O224 and O258; in charge +3, +2 and +1, N271, Zn41 and O224. The energies and levels of such a charge include that rearrangement. With the passivant: In HSE06's charge +5 the stack has rebonded well beyond the defect, and an atom over 5 Å away has moved by over 1 Å. Its energy and levels include that rearrangement. With the passivant: In HSE06 the far atoms' potential fits the model of charge +5 poorly, so its correction is less sure. ", "r²SCAN": -0.33}, {"member": "75%: a vacancy of O, with amorphous In₃GaZn₂O₈", "note": "In HSE06 these two charges are never the lowest together. In HSE06's charge +3 the passivated vacancy has moved or spread, by the test that the bare one has. Such a charge's energies and levels include that rearrangement. Bare: In HSE06's charge +2 every held start rebonded, so that the defect left the site at which it was made, or spread into the glass. A level to a charge that stayed includes that rearrangement, which needn't be undone when the carrier returns. Bare: In charge +2 the atoms ended in different forms in HSE06 and r²SCAN, so part of their difference is one of structure. With the passivant: In HSE06 these atoms have left their sites in the clean stack, by up to 2.5 Å: in charge +5 and +4, N271 and O243; in charge +3, N271, O242 and O243. The energies and levels of such a charge include that rearrangement. With the passivant: In HSE06's charge +5, +4 and +1 the stack has rebonded well beyond the defect, and an atom over 5 Å away has moved by over 1 Å. Its energy and levels include that rearrangement. With the passivant: In HSE06 the far atoms' potential fits the model of charge +5 and +4 poorly, so its correction is less sure.", "HSE06": 1.96, "HISS": 2.24, "TASK": 0.96, "r²SCAN": 0.94}]}, {"quantity": "the level +4/+2 with the passivant, in eV over the valence edge of the material that each member names", "methods_and_checks": ["Plane-wave PAW DFT, with waves that fade out about a cutoff of 510 eV and end at 561, the one k-point (¼, ¼, ¼) and 0.01 eV of Gaussian smearing. The meta-GGA r²SCAN and the screened hybrid HSE06 each relaxed all the atoms, at a fixed lattice. The learned potential PET-MAD proposed the forms. Each defect is in its lowest held charge, and a group such as OH is whole unless a note says otherwise. A layer's band edges are calculated apart, in the same functional on a k-mesh, and lined up by the potential at its inner atoms. They are the bulk material's, and lack a thin layer's confinement, though a monolayer's are those of the lone sheet. A crystal's have r²SCAN's shift from spin–orbit coupling, which nothing else has, and a glass's lie in the tails of its bands. Against 10 measured activation energies of H₂'s reaction with dangling bonds and of the H's loss, with zero-point terms, HSE06 was 0.35 eV off on average (16% of their size). That missed our marks, but beat predicting no change between like cases. The others' mean misses were: HISS 0.36 eV (17%), r²SCAN 0.39 eV (18%). At the Si and Ge of a channel, its barriers counted from H₂ in the gas were on average 0.33 eV too low (21%), and its energies to free an H atom 0.48 eV too high (18%). Some of the measured barriers count from H₂ dissolved in the oxide, which could move that first error by 0.1 eV (6%) either way. Those are all in Si, SiGe, SiC or SiO₂, and no other material's, passivant's or step's energy was checked. r²SCAN's anharmonic X–H stretches were on average 2.6% from 12 measured ones, some of them on free surfaces. That failed our check, as it did no better between like cases than predicting no change. Against 10 measured levels of dangling bonds at Si and SiC under SiO₂, HSE06 was 0.58 eV off on average (28% of the gap). That failed our check, as it did no better between like cases than predicting no change. On Si its +1/0 levels were on average 0.31 eV too low (28%), and its 0/−1 levels 0.13 eV too high (12%). On SiC those of a C adatom over a second-layer C, which may not be the measured centre, were 2.01 eV too high (62%). Against 46 measured levels of main-group defects in bulk crystals, placed in the middle of such stacks' channels, HSE06 gave a value for 43, and was 0.13 eV off on average (7% of the gap). That missed our marks, but beat predicting no change between like cases. Against 24 measured levels of transition metals placed likewise, HSE06 was 0.18 eV off on average (13% of the gap). That passed our check. Against 9 measured levels in insulators, which are less surely assigned, HSE06 gave a value for 7, and was 0.54 eV off on average (8% of the insulator's calculated gap), mostly too low. That missed our marks, but beat predicting no change between like cases. Against 36 measured valence offsets at insulators, HSE06 was 0.73 eV off on average (36% of their size), mostly too low. That missed our marks, but beat predicting no change between like cases. HSE06's isotropic hyperfine couplings were a median of 22% from 9 measured ones. That missed our marks, but beat predicting no change between like cases."], "members": [{"member": "25%: a vacancy of O, with amorphous InGa₃Zn₂O₈", "note": "In HSE06's charge +5 and +4 the passivated vacancy has moved or spread, by the test that the bare one has. Such a charge's energies and levels include that rearrangement. With the passivant: In HSE06 these atoms have left their sites in the clean stack, by up to 2.4 Å: in charge +5 and +4, N271, Zn50 and O224; in charge +3, N271 and O224; in charge +2, O224. The energies and levels of such a charge include that rearrangement. ", "HSE06": 1.49, "HISS": 1.91, "TASK": 0.45, "r²SCAN": 0.56}, {"member": "75%: a vacancy of O, with amorphous In₃GaZn₂O₈", "note": "In HSE06's charge +3 the passivated vacancy has moved or spread, by the test that the bare one has. Such a charge's energies and levels include that rearrangement. Bare: In HSE06's charge +2 every held start rebonded, so that the defect left the site at which it was made, or spread into the glass. A level to a charge that stayed includes that rearrangement, which needn't be undone when the carrier returns. Bare: In charge +2 the atoms ended in different forms in HSE06 and r²SCAN, so part of their difference is one of structure. With the passivant: In HSE06 these atoms have left their sites in the clean stack, by up to 2.5 Å: in charge +5 and +4, N271 and O243; in charge +3, N271, O242 and O243. The energies and levels of such a charge include that rearrangement. With the passivant: In HSE06's charge +5, +4 and +1 the stack has rebonded well beyond the defect, and an atom over 5 Å away has moved by over 1 Å. Its energy and levels include that rearrangement. With the passivant: In HSE06 the far atoms' potential fits the model of charge +5 and +4 poorly, so its correction is less sure.", "HSE06": 1.65, "HISS": 2.06}]}, {"quantity": "the level +3/+2 with the passivant, in eV over the valence edge of the material that each member names", "methods_and_checks": [{"for": ["25%: a vacancy of O, with amorphous InGa₃Zn₂O₈", "75%: a vacancy of O, with amorphous In₃GaZn₂O₈"], "about": "Plane-wave PAW DFT, with waves that fade out about a cutoff of 510 eV and end at 561, the one k-point (¼, ¼, ¼) and 0.01 eV of Gaussian smearing. The meta-GGA r²SCAN and the screened hybrid HSE06 each relaxed all the atoms, at a fixed lattice. The learned potential PET-MAD proposed the forms. Each defect is in its lowest held charge, and a group such as OH is whole unless a note says otherwise. A layer's band edges are calculated apart, in the same functional on a k-mesh, and lined up by the potential at its inner atoms. They are the bulk material's, and lack a thin layer's confinement, though a monolayer's are those of the lone sheet. A crystal's have r²SCAN's shift from spin–orbit coupling, which nothing else has, and a glass's lie in the tails of its bands. Against 10 measured activation energies of H₂'s reaction with dangling bonds and of the H's loss, with zero-point terms, HSE06 was 0.35 eV off on average (16% of their size). That missed our marks, but beat predicting no change between like cases. The others' mean misses were: HISS 0.36 eV (17%), r²SCAN 0.39 eV (18%). At the Si and Ge of a channel, its barriers counted from H₂ in the gas were on average 0.33 eV too low (21%), and its energies to free an H atom 0.48 eV too high (18%). Some of the measured barriers count from H₂ dissolved in the oxide, which could move that first error by 0.1 eV (6%) either way. Those are all in Si, SiGe, SiC or SiO₂, and no other material's, passivant's or step's energy was checked. r²SCAN's anharmonic X–H stretches were on average 2.6% from 12 measured ones, some of them on free surfaces. That failed our check, as it did no better between like cases than predicting no change. Against 10 measured levels of dangling bonds at Si and SiC under SiO₂, HSE06 was 0.58 eV off on average (28% of the gap). That failed our check, as it did no better between like cases than predicting no change. On Si its +1/0 levels were on average 0.31 eV too low (28%), and its 0/−1 levels 0.13 eV too high (12%). On SiC those of a C adatom over a second-layer C, which may not be the measured centre, were 2.01 eV too high (62%). Against 46 measured levels of main-group defects in bulk crystals, placed in the middle of such stacks' channels, HSE06 gave a value for 43, and was 0.13 eV off on average (7% of the gap). That missed our marks, but beat predicting no change between like cases. Against 24 measured levels of transition metals placed likewise, HSE06 was 0.18 eV off on average (13% of the gap). That passed our check. Against 9 measured levels in insulators, which are less surely assigned, HSE06 gave a value for 7, and was 0.54 eV off on average (8% of the insulator's calculated gap), mostly too low. That missed our marks, but beat predicting no change between like cases. Against 36 measured valence offsets at insulators, HSE06 was 0.73 eV off on average (36% of their size), mostly too low. That missed our marks, but beat predicting no change between like cases. HSE06's isotropic hyperfine couplings were a median of 22% from 9 measured ones. That missed our marks, but beat predicting no change between like cases."}, {"for": ["50%: a vacancy of O, with amorphous InGaZnO₄"], "about": "Plane-wave PAW DFT, with waves that fade out about a cutoff of 510 eV and end at 561, the one k-point (¼, ¼, ¼) and 0.01 eV of Gaussian smearing. The meta-GGA r²SCAN and the screened hybrid HSE06 each relaxed all the atoms, at a fixed lattice. The learned potential PET-MAD proposed the forms. Each defect is in its lowest held charge, and a group such as OH is whole unless a note says otherwise. A layer's band edges are calculated apart, in the same functional on a k-mesh, and lined up by the potential at its inner atoms. They are the bulk material's, and lack a thin layer's confinement, though a monolayer's are those of the lone sheet. A crystal's have r²SCAN's shift from spin–orbit coupling, which nothing else has, and a glass's lie in the tails of its bands. Against 10 measured activation energies of H₂'s reaction with dangling bonds and of the H's loss, with zero-point terms, HSE06 was 0.35 eV off on average (16% of their size). That missed our marks, but beat predicting no change between like cases. The others' mean misses were: HISS 0.36 eV (17%), r²SCAN 0.39 eV (18%). At the Si and Ge of a channel, its barriers counted from H₂ in the gas were on average 0.33 eV too low (21%), and its energies to free an H atom 0.48 eV too high (18%). Some of the measured barriers count from H₂ dissolved in the oxide, which could move that first error by 0.1 eV (6%) either way. Those are all in Si, SiGe, SiC or SiO₂, and no other material's, passivant's or step's energy was checked. r²SCAN's anharmonic X–H stretches were on average 2.6% from 12 measured ones, some of them on free surfaces. That failed our check, as it did no better between like cases than predicting no change. Against 10 measured levels of dangling bonds at Si and SiC under SiO₂, HSE06 was 0.58 eV off on average (28% of the gap). That failed our check, as it did no better between like cases than predicting no change. On Si its +1/0 levels were on average 0.31 eV too low (28%), and its 0/−1 levels 0.13 eV too high (12%). On SiC those of a C adatom over a second-layer C, which may not be the measured centre, were 2.01 eV too high (62%). Against 46 measured levels of main-group defects in bulk crystals, placed in the middle of such stacks' channels, HSE06 gave a value for 43, and was 0.13 eV off on average (7% of the gap). That missed our marks, but beat predicting no change between like cases. Against 24 measured levels of transition metals placed likewise, HSE06 was 0.18 eV off on average (13% of the gap). That passed our check. Against 9 measured levels in insulators, which are less surely assigned, HSE06 gave a value for 7, and was 0.54 eV off on average (8% of the insulator's calculated gap), mostly too low. That missed our marks, but beat predicting no change between like cases. Against 36 measured valence offsets at insulators, HSE06 was 0.73 eV off on average (36% of their size), mostly too low. That missed our marks, but beat predicting no change between like cases. HSE06's isotropic hyperfine couplings were a median of 22% from 9 measured ones. That missed our marks, but beat predicting no change between like cases. For amorphous Al₂O₃ on amorphous InGaZnO₄, the HSE06 barrier for holes from amorphous InGaZnO₄ into amorphous Al₂O₃, as a mean over its interfaces, is 1.21 eV (127%) under one laboratory's measurement, and has the opposite sign, so which side's band edge is the higher is probably wrong here."}], "members": [{"member": "25%: a vacancy of O, with amorphous InGa₃Zn₂O₈", "note": "In HSE06 these two charges are never the lowest together. In HSE06's charge +5 and +4 the passivated vacancy has moved or spread, by the test that the bare one has. Such a charge's energies and levels include that rearrangement. With the passivant: In HSE06 these atoms have left their sites in the clean stack, by up to 2.4 Å: in charge +5 and +4, N271, Zn50 and O224; in charge +3, N271 and O224; in charge +2, O224. The energies and levels of such a charge include that rearrangement. ", "HISS": 1.94, "TASK": 0.77, "r²SCAN": 0.5}, {"member": "50%: a vacancy of O, with amorphous InGaZnO₄", "note": "In HSE06's charge +5 the passivant has left the vacancy's neighbours, and bonds only to O224 and O258. That charge's energies and levels are those of the open vacancy with the passivant beside it. In HSE06's charge +4, +2 and +1 the passivated vacancy has moved or spread, by the test that the bare one has. Such a charge's energies and levels include that rearrangement. Bare: In HSE06's charge +2 every held start rebonded, so that the defect left the site at which it was made, or spread into the glass. A level to a charge that stayed includes that rearrangement, which needn't be undone when the carrier returns. With the passivant: In HSE06 these atoms have left their sites in the clean stack, by up to 2.1 Å: in charge +5, O224 and O258; in charge +4, N271, O224 and O258; in charge +3, +2 and +1, N271, Zn41 and O224. The energies and levels of such a charge include that rearrangement. With the passivant: In HSE06's charge +5 the stack has rebonded well beyond the defect, and an atom over 5 Å away has moved by over 1 Å. Its energy and levels include that rearrangement. With the passivant: In HSE06 the far atoms' potential fits the model of charge +5 poorly, so its correction is less sure. ", "HSE06": 1.86, "HISS": 2.33, "TASK": 1.4, "r²SCAN": 1.03}, {"member": "75%: a vacancy of O, with amorphous In₃GaZn₂O₈", "note": "In HSE06 these two charges are never the lowest together. In HSE06's charge +3 the passivated vacancy has moved or spread, by the test that the bare one has. Such a charge's energies and levels include that rearrangement. Bare: In HSE06's charge +2 every held start rebonded, so that the defect left the site at which it was made, or spread into the glass. A level to a charge that stayed includes that rearrangement, which needn't be undone when the carrier returns. Bare: In charge +2 the atoms ended in different forms in HSE06 and r²SCAN, so part of their difference is one of structure. With the passivant: In HSE06 these atoms have left their sites in the clean stack, by up to 2.5 Å: in charge +5 and +4, N271 and O243; in charge +3, N271, O242 and O243. The energies and levels of such a charge include that rearrangement. With the passivant: In HSE06's charge +5, +4 and +1 the stack has rebonded well beyond the defect, and an atom over 5 Å away has moved by over 1 Å. Its energy and levels include that rearrangement. With the passivant: In HSE06 the far atoms' potential fits the model of charge +5 and +4 poorly, so its correction is less sure.", "HSE06": 1.34, "HISS": 1.88, "TASK": 0.53, "r²SCAN": 0.49}]}, {"quantity": "the level +2/+1 with the passivant, in eV over the valence edge of the material that each member names", "methods_and_checks": [{"for": ["25%: a vacancy of O, with amorphous InGa₃Zn₂O₈", "75%: a vacancy of O, with amorphous In₃GaZn₂O₈"], "about": "Plane-wave PAW DFT, with waves that fade out about a cutoff of 510 eV and end at 561, the one k-point (¼, ¼, ¼) and 0.01 eV of Gaussian smearing. The meta-GGA r²SCAN and the screened hybrid HSE06 each relaxed all the atoms, at a fixed lattice. The learned potential PET-MAD proposed the forms. Each defect is in its lowest held charge, and a group such as OH is whole unless a note says otherwise. A layer's band edges are calculated apart, in the same functional on a k-mesh, and lined up by the potential at its inner atoms. They are the bulk material's, and lack a thin layer's confinement, though a monolayer's are those of the lone sheet. A crystal's have r²SCAN's shift from spin–orbit coupling, which nothing else has, and a glass's lie in the tails of its bands. Against 10 measured activation energies of H₂'s reaction with dangling bonds and of the H's loss, with zero-point terms, HSE06 was 0.35 eV off on average (16% of their size). That missed our marks, but beat predicting no change between like cases. The others' mean misses were: HISS 0.36 eV (17%), r²SCAN 0.39 eV (18%). At the Si and Ge of a channel, its barriers counted from H₂ in the gas were on average 0.33 eV too low (21%), and its energies to free an H atom 0.48 eV too high (18%). Some of the measured barriers count from H₂ dissolved in the oxide, which could move that first error by 0.1 eV (6%) either way. Those are all in Si, SiGe, SiC or SiO₂, and no other material's, passivant's or step's energy was checked. r²SCAN's anharmonic X–H stretches were on average 2.6% from 12 measured ones, some of them on free surfaces. That failed our check, as it did no better between like cases than predicting no change. Against 10 measured levels of dangling bonds at Si and SiC under SiO₂, HSE06 was 0.58 eV off on average (28% of the gap). That failed our check, as it did no better between like cases than predicting no change. On Si its +1/0 levels were on average 0.31 eV too low (28%), and its 0/−1 levels 0.13 eV too high (12%). On SiC those of a C adatom over a second-layer C, which may not be the measured centre, were 2.01 eV too high (62%). Against 46 measured levels of main-group defects in bulk crystals, placed in the middle of such stacks' channels, HSE06 gave a value for 43, and was 0.13 eV off on average (7% of the gap). That missed our marks, but beat predicting no change between like cases. Against 24 measured levels of transition metals placed likewise, HSE06 was 0.18 eV off on average (13% of the gap). That passed our check. Against 9 measured levels in insulators, which are less surely assigned, HSE06 gave a value for 7, and was 0.54 eV off on average (8% of the insulator's calculated gap), mostly too low. That missed our marks, but beat predicting no change between like cases. Against 36 measured valence offsets at insulators, HSE06 was 0.73 eV off on average (36% of their size), mostly too low. That missed our marks, but beat predicting no change between like cases. HSE06's isotropic hyperfine couplings were a median of 22% from 9 measured ones. That missed our marks, but beat predicting no change between like cases."}, {"for": ["50%: a vacancy of O, with amorphous InGaZnO₄"], "about": "Plane-wave PAW DFT, with waves that fade out about a cutoff of 510 eV and end at 561, the one k-point (¼, ¼, ¼) and 0.01 eV of Gaussian smearing. The meta-GGA r²SCAN and the screened hybrid HSE06 each relaxed all the atoms, at a fixed lattice. The learned potential PET-MAD proposed the forms. Each defect is in its lowest held charge, and a group such as OH is whole unless a note says otherwise. A layer's band edges are calculated apart, in the same functional on a k-mesh, and lined up by the potential at its inner atoms. They are the bulk material's, and lack a thin layer's confinement, though a monolayer's are those of the lone sheet. A crystal's have r²SCAN's shift from spin–orbit coupling, which nothing else has, and a glass's lie in the tails of its bands. Against 10 measured activation energies of H₂'s reaction with dangling bonds and of the H's loss, with zero-point terms, HSE06 was 0.35 eV off on average (16% of their size). That missed our marks, but beat predicting no change between like cases. The others' mean misses were: HISS 0.36 eV (17%), r²SCAN 0.39 eV (18%). At the Si and Ge of a channel, its barriers counted from H₂ in the gas were on average 0.33 eV too low (21%), and its energies to free an H atom 0.48 eV too high (18%). Some of the measured barriers count from H₂ dissolved in the oxide, which could move that first error by 0.1 eV (6%) either way. Those are all in Si, SiGe, SiC or SiO₂, and no other material's, passivant's or step's energy was checked. r²SCAN's anharmonic X–H stretches were on average 2.6% from 12 measured ones, some of them on free surfaces. That failed our check, as it did no better between like cases than predicting no change. Against 10 measured levels of dangling bonds at Si and SiC under SiO₂, HSE06 was 0.58 eV off on average (28% of the gap). That failed our check, as it did no better between like cases than predicting no change. On Si its +1/0 levels were on average 0.31 eV too low (28%), and its 0/−1 levels 0.13 eV too high (12%). On SiC those of a C adatom over a second-layer C, which may not be the measured centre, were 2.01 eV too high (62%). Against 46 measured levels of main-group defects in bulk crystals, placed in the middle of such stacks' channels, HSE06 gave a value for 43, and was 0.13 eV off on average (7% of the gap). That missed our marks, but beat predicting no change between like cases. Against 24 measured levels of transition metals placed likewise, HSE06 was 0.18 eV off on average (13% of the gap). That passed our check. Against 9 measured levels in insulators, which are less surely assigned, HSE06 gave a value for 7, and was 0.54 eV off on average (8% of the insulator's calculated gap), mostly too low. That missed our marks, but beat predicting no change between like cases. Against 36 measured valence offsets at insulators, HSE06 was 0.73 eV off on average (36% of their size), mostly too low. That missed our marks, but beat predicting no change between like cases. HSE06's isotropic hyperfine couplings were a median of 22% from 9 measured ones. That missed our marks, but beat predicting no change between like cases. For amorphous Al₂O₃ on amorphous InGaZnO₄, the HSE06 barrier for holes from amorphous InGaZnO₄ into amorphous Al₂O₃, as a mean over its interfaces, is 1.21 eV (127%) under one laboratory's measurement, and has the opposite sign, so which side's band edge is the higher is probably wrong here."}], "members": [{"member": "25%: a vacancy of O, with amorphous InGa₃Zn₂O₈", "note": "In HSE06's charge +5 and +4 the passivated vacancy has moved or spread, by the test that the bare one has. Such a charge's energies and levels include that rearrangement. With the passivant: In HSE06 these atoms have left their sites in the clean stack, by up to 2.4 Å: in charge +5 and +4, N271, Zn50 and O224; in charge +3, N271 and O224; in charge +2, O224. The energies and levels of such a charge include that rearrangement. ", "HSE06": 1.98, "HISS": 2.62, "TASK": 0.9, "r²SCAN": 0.96}, {"member": "50%: a vacancy of O, with amorphous InGaZnO₄", "note": "In HSE06 these two charges are never the lowest together. In HSE06's charge +5 the passivant has left the vacancy's neighbours, and bonds only to O224 and O258. That charge's energies and levels are those of the open vacancy with the passivant beside it. In HSE06's charge +4, +2 and +1 the passivated vacancy has moved or spread, by the test that the bare one has. Such a charge's energies and levels include that rearrangement. Bare: In HSE06's charge +2 every held start rebonded, so that the defect left the site at which it was made, or spread into the glass. A level to a charge that stayed includes that rearrangement, which needn't be undone when the carrier returns. With the passivant: In HSE06 these atoms have left their sites in the clean stack, by up to 2.1 Å: in charge +5, O224 and O258; in charge +4, N271, O224 and O258; in charge +3, +2 and +1, N271, Zn41 and O224. The energies and levels of such a charge include that rearrangement. With the passivant: In HSE06's charge +5 the stack has rebonded well beyond the defect, and an atom over 5 Å away has moved by over 1 Å. Its energy and levels include that rearrangement. With the passivant: In HSE06 the far atoms' potential fits the model of charge +5 poorly, so its correction is less sure. ", "HSE06": 2.35, "HISS": 3.05, "TASK": 1.26, "r²SCAN": 1.36}, {"member": "75%: a vacancy of O, with amorphous In₃GaZn₂O₈", "note": "In HSE06 these two charges are never the lowest together. In HSE06's charge +3 the passivated vacancy has moved or spread, by the test that the bare one has. Such a charge's energies and levels include that rearrangement. Bare: In HSE06's charge +2 every held start rebonded, so that the defect left the site at which it was made, or spread into the glass. A level to a charge that stayed includes that rearrangement, which needn't be undone when the carrier returns. Bare: In charge +2 the atoms ended in different forms in HSE06 and r²SCAN, so part of their difference is one of structure. With the passivant: In HSE06 these atoms have left their sites in the clean stack, by up to 2.5 Å: in charge +5 and +4, N271 and O243; in charge +3, N271, O242 and O243. The energies and levels of such a charge include that rearrangement. With the passivant: In HSE06's charge +5, +4 and +1 the stack has rebonded well beyond the defect, and an atom over 5 Å away has moved by over 1 Å. Its energy and levels include that rearrangement. With the passivant: In HSE06 the far atoms' potential fits the model of charge +5 and +4 poorly, so its correction is less sure.", "TASK": 0.7}]}, {"quantity": "the level +1/0 with the passivant, in eV over the valence edge of the material that each member names", "methods_and_checks": [{"for": ["25%: a vacancy of O, with amorphous InGa₃Zn₂O₈", "75%: a vacancy of O, with amorphous In₃GaZn₂O₈"], "about": "Plane-wave PAW DFT, with waves that fade out about a cutoff of 510 eV and end at 561, the one k-point (¼, ¼, ¼) and 0.01 eV of Gaussian smearing. The meta-GGA r²SCAN and the screened hybrid HSE06 each relaxed all the atoms, at a fixed lattice. The learned potential PET-MAD proposed the forms. Each defect is in its lowest held charge, and a group such as OH is whole unless a note says otherwise. A layer's band edges are calculated apart, in the same functional on a k-mesh, and lined up by the potential at its inner atoms. They are the bulk material's, and lack a thin layer's confinement, though a monolayer's are those of the lone sheet. A crystal's have r²SCAN's shift from spin–orbit coupling, which nothing else has, and a glass's lie in the tails of its bands. Against 10 measured activation energies of H₂'s reaction with dangling bonds and of the H's loss, with zero-point terms, HSE06 was 0.35 eV off on average (16% of their size). That missed our marks, but beat predicting no change between like cases. The others' mean misses were: HISS 0.36 eV (17%), r²SCAN 0.39 eV (18%). At the Si and Ge of a channel, its barriers counted from H₂ in the gas were on average 0.33 eV too low (21%), and its energies to free an H atom 0.48 eV too high (18%). Some of the measured barriers count from H₂ dissolved in the oxide, which could move that first error by 0.1 eV (6%) either way. Those are all in Si, SiGe, SiC or SiO₂, and no other material's, passivant's or step's energy was checked. r²SCAN's anharmonic X–H stretches were on average 2.6% from 12 measured ones, some of them on free surfaces. That failed our check, as it did no better between like cases than predicting no change. Against 10 measured levels of dangling bonds at Si and SiC under SiO₂, HSE06 was 0.58 eV off on average (28% of the gap). That failed our check, as it did no better between like cases than predicting no change. On Si its +1/0 levels were on average 0.31 eV too low (28%), and its 0/−1 levels 0.13 eV too high (12%). On SiC those of a C adatom over a second-layer C, which may not be the measured centre, were 2.01 eV too high (62%). Against 46 measured levels of main-group defects in bulk crystals, placed in the middle of such stacks' channels, HSE06 gave a value for 43, and was 0.13 eV off on average (7% of the gap). That missed our marks, but beat predicting no change between like cases. Against 24 measured levels of transition metals placed likewise, HSE06 was 0.18 eV off on average (13% of the gap). That passed our check. Against 9 measured levels in insulators, which are less surely assigned, HSE06 gave a value for 7, and was 0.54 eV off on average (8% of the insulator's calculated gap), mostly too low. That missed our marks, but beat predicting no change between like cases. Against 36 measured valence offsets at insulators, HSE06 was 0.73 eV off on average (36% of their size), mostly too low. That missed our marks, but beat predicting no change between like cases. HSE06's isotropic hyperfine couplings were a median of 22% from 9 measured ones. That missed our marks, but beat predicting no change between like cases."}, {"for": ["50%: a vacancy of O, with amorphous InGaZnO₄"], "about": "Plane-wave PAW DFT, with waves that fade out about a cutoff of 510 eV and end at 561, the one k-point (¼, ¼, ¼) and 0.01 eV of Gaussian smearing. The meta-GGA r²SCAN and the screened hybrid HSE06 each relaxed all the atoms, at a fixed lattice. The learned potential PET-MAD proposed the forms. Each defect is in its lowest held charge, and a group such as OH is whole unless a note says otherwise. A layer's band edges are calculated apart, in the same functional on a k-mesh, and lined up by the potential at its inner atoms. They are the bulk material's, and lack a thin layer's confinement, though a monolayer's are those of the lone sheet. A crystal's have r²SCAN's shift from spin–orbit coupling, which nothing else has, and a glass's lie in the tails of its bands. Against 10 measured activation energies of H₂'s reaction with dangling bonds and of the H's loss, with zero-point terms, HSE06 was 0.35 eV off on average (16% of their size). That missed our marks, but beat predicting no change between like cases. The others' mean misses were: HISS 0.36 eV (17%), r²SCAN 0.39 eV (18%). At the Si and Ge of a channel, its barriers counted from H₂ in the gas were on average 0.33 eV too low (21%), and its energies to free an H atom 0.48 eV too high (18%). Some of the measured barriers count from H₂ dissolved in the oxide, which could move that first error by 0.1 eV (6%) either way. Those are all in Si, SiGe, SiC or SiO₂, and no other material's, passivant's or step's energy was checked. r²SCAN's anharmonic X–H stretches were on average 2.6% from 12 measured ones, some of them on free surfaces. That failed our check, as it did no better between like cases than predicting no change. Against 10 measured levels of dangling bonds at Si and SiC under SiO₂, HSE06 was 0.58 eV off on average (28% of the gap). That failed our check, as it did no better between like cases than predicting no change. On Si its +1/0 levels were on average 0.31 eV too low (28%), and its 0/−1 levels 0.13 eV too high (12%). On SiC those of a C adatom over a second-layer C, which may not be the measured centre, were 2.01 eV too high (62%). Against 46 measured levels of main-group defects in bulk crystals, placed in the middle of such stacks' channels, HSE06 gave a value for 43, and was 0.13 eV off on average (7% of the gap). That missed our marks, but beat predicting no change between like cases. Against 24 measured levels of transition metals placed likewise, HSE06 was 0.18 eV off on average (13% of the gap). That passed our check. Against 9 measured levels in insulators, which are less surely assigned, HSE06 gave a value for 7, and was 0.54 eV off on average (8% of the insulator's calculated gap), mostly too low. That missed our marks, but beat predicting no change between like cases. Against 36 measured valence offsets at insulators, HSE06 was 0.73 eV off on average (36% of their size), mostly too low. That missed our marks, but beat predicting no change between like cases. HSE06's isotropic hyperfine couplings were a median of 22% from 9 measured ones. That missed our marks, but beat predicting no change between like cases. For amorphous Al₂O₃ on amorphous InGaZnO₄, the HSE06 barrier for holes from amorphous InGaZnO₄ into amorphous Al₂O₃, as a mean over its interfaces, is 1.21 eV (127%) under one laboratory's measurement, and has the opposite sign, so which side's band edge is the higher is probably wrong here."}], "members": [{"member": "25%: a vacancy of O, with amorphous InGa₃Zn₂O₈", "note": "In HSE06's charge +5 and +4 the passivated vacancy has moved or spread, by the test that the bare one has. Such a charge's energies and levels include that rearrangement. With the passivant: In HSE06 these atoms have left their sites in the clean stack, by up to 2.4 Å: in charge +5 and +4, N271, Zn50 and O224; in charge +3, N271 and O224; in charge +2, O224. The energies and levels of such a charge include that rearrangement. ", "HSE06": 2.07, "HISS": 2.39, "TASK": 0.91}, {"member": "50%: a vacancy of O, with amorphous InGaZnO₄", "note": "In HSE06 these two charges are never the lowest together. In HSE06's charge +5 the passivant has left the vacancy's neighbours, and bonds only to O224 and O258. That charge's energies and levels are those of the open vacancy with the passivant beside it. In HSE06's charge +4, +2 and +1 the passivated vacancy has moved or spread, by the test that the bare one has. Such a charge's energies and levels include that rearrangement. Bare: In HSE06's charge +2 every held start rebonded, so that the defect left the site at which it was made, or spread into the glass. A level to a charge that stayed includes that rearrangement, which needn't be undone when the carrier returns. With the passivant: In HSE06 these atoms have left their sites in the clean stack, by up to 2.1 Å: in charge +5, O224 and O258; in charge +4, N271, O224 and O258; in charge +3, +2 and +1, N271, Zn41 and O224. The energies and levels of such a charge include that rearrangement. With the passivant: In HSE06's charge +5 the stack has rebonded well beyond the defect, and an atom over 5 Å away has moved by over 1 Å. Its energy and levels include that rearrangement. With the passivant: In HSE06 the far atoms' potential fits the model of charge +5 poorly, so its correction is less sure. ", "HSE06": 2.89, "HISS": 3.32, "TASK": 1.86, "r²SCAN": 1.84}, {"member": "75%: a vacancy of O, with amorphous In₃GaZn₂O₈", "note": "In HSE06 these two charges are never the lowest together. In HSE06's charge +3 the passivated vacancy has moved or spread, by the test that the bare one has. Such a charge's energies and levels include that rearrangement. Bare: In HSE06's charge +2 every held start rebonded, so that the defect left the site at which it was made, or spread into the glass. A level to a charge that stayed includes that rearrangement, which needn't be undone when the carrier returns. Bare: In charge +2 the atoms ended in different forms in HSE06 and r²SCAN, so part of their difference is one of structure. With the passivant: In HSE06 these atoms have left their sites in the clean stack, by up to 2.5 Å: in charge +5 and +4, N271 and O243; in charge +3, N271, O242 and O243. The energies and levels of such a charge include that rearrangement. With the passivant: In HSE06's charge +5, +4 and +1 the stack has rebonded well beyond the defect, and an atom over 5 Å away has moved by over 1 Å. Its energy and levels include that rearrangement. With the passivant: In HSE06 the far atoms' potential fits the model of charge +5 and +4 poorly, so its correction is less sure."}]}, {"quantity": "the level 0/−1 with the passivant, in eV over the valence edge of the material that each member names", "methods_and_checks": [{"for": ["25%: a vacancy of O, with amorphous InGa₃Zn₂O₈", "75%: a vacancy of O, with amorphous In₃GaZn₂O₈"], "about": "Plane-wave PAW DFT, with waves that fade out about a cutoff of 510 eV and end at 561, the one k-point (¼, ¼, ¼) and 0.01 eV of Gaussian smearing. The meta-GGA r²SCAN and the screened hybrid HSE06 each relaxed all the atoms, at a fixed lattice. The learned potential PET-MAD proposed the forms. Each defect is in its lowest held charge, and a group such as OH is whole unless a note says otherwise. A layer's band edges are calculated apart, in the same functional on a k-mesh, and lined up by the potential at its inner atoms. They are the bulk material's, and lack a thin layer's confinement, though a monolayer's are those of the lone sheet. A crystal's have r²SCAN's shift from spin–orbit coupling, which nothing else has, and a glass's lie in the tails of its bands. Against 10 measured activation energies of H₂'s reaction with dangling bonds and of the H's loss, with zero-point terms, HSE06 was 0.35 eV off on average (16% of their size). That missed our marks, but beat predicting no change between like cases. The others' mean misses were: HISS 0.36 eV (17%), r²SCAN 0.39 eV (18%). At the Si and Ge of a channel, its barriers counted from H₂ in the gas were on average 0.33 eV too low (21%), and its energies to free an H atom 0.48 eV too high (18%). Some of the measured barriers count from H₂ dissolved in the oxide, which could move that first error by 0.1 eV (6%) either way. Those are all in Si, SiGe, SiC or SiO₂, and no other material's, passivant's or step's energy was checked. r²SCAN's anharmonic X–H stretches were on average 2.6% from 12 measured ones, some of them on free surfaces. That failed our check, as it did no better between like cases than predicting no change. Against 10 measured levels of dangling bonds at Si and SiC under SiO₂, HSE06 was 0.58 eV off on average (28% of the gap). That failed our check, as it did no better between like cases than predicting no change. On Si its +1/0 levels were on average 0.31 eV too low (28%), and its 0/−1 levels 0.13 eV too high (12%). On SiC those of a C adatom over a second-layer C, which may not be the measured centre, were 2.01 eV too high (62%). Against 46 measured levels of main-group defects in bulk crystals, placed in the middle of such stacks' channels, HSE06 gave a value for 43, and was 0.13 eV off on average (7% of the gap). That missed our marks, but beat predicting no change between like cases. Against 24 measured levels of transition metals placed likewise, HSE06 was 0.18 eV off on average (13% of the gap). That passed our check. Against 9 measured levels in insulators, which are less surely assigned, HSE06 gave a value for 7, and was 0.54 eV off on average (8% of the insulator's calculated gap), mostly too low. That missed our marks, but beat predicting no change between like cases. Against 36 measured valence offsets at insulators, HSE06 was 0.73 eV off on average (36% of their size), mostly too low. That missed our marks, but beat predicting no change between like cases. HSE06's isotropic hyperfine couplings were a median of 22% from 9 measured ones. That missed our marks, but beat predicting no change between like cases."}, {"for": ["50%: a vacancy of O, with amorphous InGaZnO₄"], "about": "Plane-wave PAW DFT, with waves that fade out about a cutoff of 510 eV and end at 561, the one k-point (¼, ¼, ¼) and 0.01 eV of Gaussian smearing. The meta-GGA r²SCAN and the screened hybrid HSE06 each relaxed all the atoms, at a fixed lattice. The learned potential PET-MAD proposed the forms. Each defect is in its lowest held charge, and a group such as OH is whole unless a note says otherwise. A layer's band edges are calculated apart, in the same functional on a k-mesh, and lined up by the potential at its inner atoms. They are the bulk material's, and lack a thin layer's confinement, though a monolayer's are those of the lone sheet. A crystal's have r²SCAN's shift from spin–orbit coupling, which nothing else has, and a glass's lie in the tails of its bands. Against 10 measured activation energies of H₂'s reaction with dangling bonds and of the H's loss, with zero-point terms, HSE06 was 0.35 eV off on average (16% of their size). That missed our marks, but beat predicting no change between like cases. The others' mean misses were: HISS 0.36 eV (17%), r²SCAN 0.39 eV (18%). At the Si and Ge of a channel, its barriers counted from H₂ in the gas were on average 0.33 eV too low (21%), and its energies to free an H atom 0.48 eV too high (18%). Some of the measured barriers count from H₂ dissolved in the oxide, which could move that first error by 0.1 eV (6%) either way. Those are all in Si, SiGe, SiC or SiO₂, and no other material's, passivant's or step's energy was checked. r²SCAN's anharmonic X–H stretches were on average 2.6% from 12 measured ones, some of them on free surfaces. That failed our check, as it did no better between like cases than predicting no change. Against 10 measured levels of dangling bonds at Si and SiC under SiO₂, HSE06 was 0.58 eV off on average (28% of the gap). That failed our check, as it did no better between like cases than predicting no change. On Si its +1/0 levels were on average 0.31 eV too low (28%), and its 0/−1 levels 0.13 eV too high (12%). On SiC those of a C adatom over a second-layer C, which may not be the measured centre, were 2.01 eV too high (62%). Against 46 measured levels of main-group defects in bulk crystals, placed in the middle of such stacks' channels, HSE06 gave a value for 43, and was 0.13 eV off on average (7% of the gap). That missed our marks, but beat predicting no change between like cases. Against 24 measured levels of transition metals placed likewise, HSE06 was 0.18 eV off on average (13% of the gap). That passed our check. Against 9 measured levels in insulators, which are less surely assigned, HSE06 gave a value for 7, and was 0.54 eV off on average (8% of the insulator's calculated gap), mostly too low. That missed our marks, but beat predicting no change between like cases. Against 36 measured valence offsets at insulators, HSE06 was 0.73 eV off on average (36% of their size), mostly too low. That missed our marks, but beat predicting no change between like cases. HSE06's isotropic hyperfine couplings were a median of 22% from 9 measured ones. That missed our marks, but beat predicting no change between like cases. For amorphous Al₂O₃ on amorphous InGaZnO₄, the HSE06 barrier for holes from amorphous InGaZnO₄ into amorphous Al₂O₃, as a mean over its interfaces, is 1.21 eV (127%) under one laboratory's measurement, and has the opposite sign, so which side's band edge is the higher is probably wrong here."}], "members": [{"member": "25%: a vacancy of O, with amorphous InGa₃Zn₂O₈", "note": "In HSE06's charge +5 and +4 the passivated vacancy has moved or spread, by the test that the bare one has. Such a charge's energies and levels include that rearrangement. With the passivant: In HSE06 these atoms have left their sites in the clean stack, by up to 2.4 Å: in charge +5 and +4, N271, Zn50 and O224; in charge +3, N271 and O224; in charge +2, O224. The energies and levels of such a charge include that rearrangement. ", "HSE06": 2.51, "HISS": 3.15, "r²SCAN": 1.69}, {"member": "50%: a vacancy of O, with amorphous InGaZnO₄", "note": "In HSE06 these two charges are never the lowest together. In HSE06's charge +5 the passivant has left the vacancy's neighbours, and bonds only to O224 and O258. That charge's energies and levels are those of the open vacancy with the passivant beside it. In HSE06's charge +4, +2 and +1 the passivated vacancy has moved or spread, by the test that the bare one has. Such a charge's energies and levels include that rearrangement. Bare: In HSE06's charge +2 every held start rebonded, so that the defect left the site at which it was made, or spread into the glass. A level to a charge that stayed includes that rearrangement, which needn't be undone when the carrier returns. With the passivant: In HSE06 these atoms have left their sites in the clean stack, by up to 2.1 Å: in charge +5, O224 and O258; in charge +4, N271, O224 and O258; in charge +3, +2 and +1, N271, Zn41 and O224. The energies and levels of such a charge include that rearrangement. With the passivant: In HSE06's charge +5 the stack has rebonded well beyond the defect, and an atom over 5 Å away has moved by over 1 Å. Its energy and levels include that rearrangement. With the passivant: In HSE06 the far atoms' potential fits the model of charge +5 poorly, so its correction is less sure. ", "HISS": 2.18, "TASK": 0.6, "r²SCAN": 0.73}, {"member": "75%: a vacancy of O, with amorphous In₃GaZn₂O₈", "note": "In HSE06 these two charges are never the lowest together. In HSE06's charge +3 the passivated vacancy has moved or spread, by the test that the bare one has. Such a charge's energies and levels include that rearrangement. Bare: In HSE06's charge +2 every held start rebonded, so that the defect left the site at which it was made, or spread into the glass. A level to a charge that stayed includes that rearrangement, which needn't be undone when the carrier returns. Bare: In charge +2 the atoms ended in different forms in HSE06 and r²SCAN, so part of their difference is one of structure. With the passivant: In HSE06 these atoms have left their sites in the clean stack, by up to 2.5 Å: in charge +5 and +4, N271 and O243; in charge +3, N271, O242 and O243. The energies and levels of such a charge include that rearrangement. With the passivant: In HSE06's charge +5, +4 and +1 the stack has rebonded well beyond the defect, and an atom over 5 Å away has moved by over 1 Å. Its energy and levels include that rearrangement. With the passivant: In HSE06 the far atoms' potential fits the model of charge +5 and +4 poorly, so its correction is less sure.", "HSE06": 1.29, "HISS": 1.74, "TASK": 0.66, "r²SCAN": 0.69}]}]}